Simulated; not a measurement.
{"formula": "Mg3MoN4", "space_group": "Pmn2_1", "property": "point defect", "of": {"defect": "C on N's site", "site": ["N", "4b", 0.2305, 0.6774, 0.5976]}, "method": {"name": "r²SCAN supercell at one k-point, searched from several starting structures in PBEsol, corrected for its size, and set against HSE06's band edges", "program": "VASP 6.6.1, with our DFT code for the band edges and the permittivity, and pydefect 0.10.1 for the correction", "known_error": "Twenty-four acceptors' levels were 0.26 eV from measured ones on average, and mostly too deep; formation energies were 0.5 eV off for Schottky and Frenkel pairs, nearly all in halides, and a like calculation of neutral oxygen vacancies was 0.8 eV off."}, "notes": ["Each charge's spin was chosen at a k-point that splits degenerate levels, and in PBEsol unless another came close there, so a higher one may be the true one. Only the nearest neighbours are listed, so longer bonds may be left out. HSE06 often makes so wide a gap too narrow, by a few tenths of an eV or, in the widest, by over 2 eV, so levels may lie further from one edge or both than is given, and one just inside the true gap may be missed. The edges' error also passes into the formation energies of charged states, and of those with a shallow or localised carrier.", "The remaining notes are on the crystal's structure and ground state.", "The gap in r²SCAN is typically 20 to 30% too narrow, by our tests."], "caution": "Some of these results are doubtful; see the notes after them.", "values": {"host_band_gap_eV": 4.25, "stable_charges": [1, 0, -1], "transition_levels": [{"charges": "+1/0", "above_valence_band_eV": 0.98, "below_conduction_band_eV": 3.28}, {"charges": "0/-1", "above_valence_band_eV": 1.72, "below_conduction_band_eV": 2.53}], "formation_energy_with_fermi_level_at_valence_band_top_eV": {"+1": 2.29, "0": 3.27, "-1": 4.99}, "formation_energy_with_fermi_level_in_mid_gap_eV": 2.86, "growth_for_these_energies": {"chemical_potentials_from_elements_at_0_K_eV": {"C": -0.15, "N": -1.0}, "in_equilibrium_with": ["solid Mg₃N₂ from the Materials Project", "solid MgMoN₂ from the Materials Project", "solid MgCN₂ from the Materials Project"]}, "unpaired_electrons": {"+1": 2, "0": 1, "-1": 0}, "capture_of_a_carrier": {"charge_before": 0, "captures": "electron", "zero_phonon_line_eV": 2.53, "relaxation_energy_eV": 0.51, "mean_phonon_energy_meV": 72, "huang_rhys_factor": 7.0, "classical_barrier_to_nonradiative_capture_eV": 2.02, "emission_peak_if_radiative_eV": 2.02, "emission_width_at_300_K_eV": 0.48}}, "structure": {"cell": {"a": 6.726, "b": 5.816, "c": 5.229}, "sites": [["Mg", "2a", 0, 0.1612, 0], ["Mg", "4b", 0.2476, 0.3309, 0.4993], ["Mo", "2a", 0, 0.8293, 0.4906], ["N", "2a", 0, 0.1351, 0.5969], ["N", "2a", 0, 0.8266, 0.1381], ["N", "4b", 0.2305, 0.6774, 0.5976]], "relaxed_in": "r²SCAN", "starting_structure": "a calculated one from the Materials Project"}, "ground_state": {"method": "r²SCAN", "program": "our DFT code", "energy_above_hull_meV_per_atom": 0, "magnetic_order": "none"}, "notes_on_the_results": {"notes": ["Charges from +1 to −1 were calculated, in a supercell of 64 atoms whose images lie 10.3 Å apart. There, at one mean-value k-point, away from Γ, VASP relaxed eleven defect structures with PBEsol, and then, with r²SCAN, the best at each charge that the defect held. A relaxation stops, often at its first step in the second functional, once it is predicted to gain under 4 meV more in the first or 8 meV in the second, and that gain is counted. One that runs out of steps may have up to 50 meV left. The size correction (after Kumagai and Oba) uses a static permittivity of 8.6 to 10.8 by axis. Of three sites it is on the one that is lowest at a charge of −1, by 0.01 and 0.20 eV in PBEsol. Its other charges were started only there, and on another site its levels may differ.", "Aligned by the mean electrostatic potential, HSE06's valence-band top lies 0.54 eV below r²SCAN's, and its conduction-band bottom 0.25 eV above r²SCAN's, whose gap is 3.46 eV with the supercell's settings. Unless it is said below, a deep level stays put while those edges move, so its depth changes by that edge's shift.", "At a charge of −1, it has 1 Mo at 1.87 Å and 3 Mg at 2.11 to 2.15 Å, where N had 1 Mo at 1.87 Å and 3 Mg at 2.10 Å. At a charge of 0, with one unpaired electron and 46% of the atoms' spin on one C, it has 1 Mo at 1.93 Å and 3 Mg at 2.15 to 2.23 Å, where N had 1 Mo at 1.87 Å and 3 Mg at 2.10 Å. At a charge of +1, with two unpaired electrons and 49% of the atoms' spin on one C, it has 1 Mo at 2.01 Å and 3 Mg at 2.24 to 2.30 Å, where N had 1 Mo at 1.87 Å and 3 Mg at 2.10 Å.", "By these energies the crystal can't form from N₂ at 1000 K and 1 bar (−1.03 eV for N), so the growth that needs the least of that gas is taken, whether or not it is the best.", "At a charge of 0 the defect can capture an electron from the conduction-band bottom, which frees 2.53 eV. The atoms then move, by 1.1 amu^½ Å in mass-weighted distance, and give 0.51 eV to phonons, so the emission peaks at 2.02 eV. Of that relaxation, 0.21 eV is the correction for the cell's size, mostly for the ions' polarisation beyond it. The motion and its forces are only those within the cell. By the forces that set off that motion, the phonons' mean energy is 72 meV, and so the Huang–Rhys factor is 7.0. That makes the band 0.45 eV wide at half its height in the cold, and 0.48 eV at 300 K. The two states' parabolas cross 2.0 eV up, which is the classical barrier to capture without light. Any error in HSE06's gap passes into these energies. Stiff modes rule the phonons' mean energy, so the Huang–Rhys factor is a lower bound. The electron is taken from its band's edge, though by this method it first traps itself in this crystal, by 0.30 eV, which would lower the zero-phonon line by as much. In our tests in GaN, this method's emission peaks were 0.15 to 0.9 eV too low.", "The remaining notes are on the crystal's structure and ground state.", "Learned potentials relaxed some other structures of this formula and put them higher, and DFT didn't calculate them, so one may still be lower."]}, "run_times": {"this_property": ["Our DFT code, r²SCAN single point (16 atoms, 48 k-points): 7 s on 4 vCPUs (AMD EPYC 9R45).", "Our DFT code, HSE06 single point with band energies (16 atoms, 36 k-points, bands at 6 k-points): 66 s on 16 vCPUs (AMD EPYC).", "Our DFT code, r²SCAN single point with band energies (16 atoms, 108 k-points, bands at 4 k-points): 15 s on 4 vCPUs (AMD EPYC).", "Our DFT code, r²SCAN DFPT Γ-point phonons, permittivity and Born charges with their ground state (16 atoms, 48 k-points, further k-points of its own for the field's response): 91 s on 4 vCPUs (Intel Xeon 6975P-C).", "pydefect, finite-size charge corrections, 19 runs: 2 to 3 s each on 4 vCPUs (AMD EPYC), summing to 41 s.", "Its runs, timed or not, include those on the perfect crystal, and any on an element, but not those behind its hull of competing phases."]}}